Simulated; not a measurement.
{"formula": "Ca8AsP3I4", "space_group": "R-3m", "property": "point defect", "of": {"defect": "P vacancy"}, "method": {"name": "DD-RSH-CAM supercell at one k-point, with the atoms held where r²SCAN+rVV10 left them after a search in PBEsol, and corrected for its size", "program": "VASP 6.6.1, with our DFT code for the band gap and the permittivities, and pydefect 0.10.1 for the correction", "known_error": "Seven anion vacancies' levels were 0.2 eV from measured ones on average."}, "notes": ["Charges from +3 to +1 were calculated, in a supercell of 64 atoms whose images lie 12.4 Å apart. There, at one mean-value k-point, away from Γ, VASP relaxed six defect structures with PBEsol, and then, with r²SCAN+rVV10, the best at each charge that the defect held. A relaxation stops, often at its first step in the second functional, once it is predicted to gain under 4 meV more in the first or 8 meV in the second, and that gain is counted. One that runs out of steps may have up to 50 meV left. The size correction (after Kumagai and Oba) uses a static permittivity of 9.9 to 11.7 by axis.", "The remaining notes are on the crystal's structure and ground state.", "The gap in r²SCAN+rVV10 is typically 20 to 30% too narrow, by our tests."], "caution": "Some of these results are doubtful; see the notes after them.", "values": {"host_band_gap_eV": 2.75, "stable_charges": [3, 2, 1, 0], "further_charges_may_be_stable": true, "transition_levels": [{"charges": "+3/+2", "above_valence_band_eV": 0.2, "below_conduction_band_eV": 2.55}, {"charges": "+2/+1", "above_valence_band_eV": 1.16, "below_conduction_band_eV": 1.59}, {"charges": "+1/0", "above_valence_band_eV": null, "below_conduction_band_eV": null}]}, "structure": {"cell": {"a": 8.6, "c": 22.118}, "sites": [["Ca", "6c", 0, 0, 0.2697], ["Ca", "18h", 0.1648, 0.8352, 0.6026], ["As", "3a", 0, 0, 0], ["P", "9e", 0.5, 0, 0], ["I", "3b", 0, 0, 0.5], ["I", "9d", 0.5, 0, 0.5]], "relaxed_in": "r²SCAN+rVV10", "starting_structure": "a calculated one from the Alexandria database"}, "ground_state": {"method": "r²SCAN+rVV10", "program": "our DFT code", "energy_above_hull_meV_per_atom": 1, "magnetic_order": "none"}, "notes_on_the_results": {"notes": ["VASP then ran DD-RSH-CAM on three of the defect's structures and on the perfect cell, with the atoms held. Those are the states that were stable in r²SCAN or might become so, and the hybrid hasn't tested any other charge. The valence-band top is the perfect cell's highest level, moved by r²SCAN's step from its k-point to the true top, and the gap of 2.7 eV is DD-RSH-CAM's by our DFT code. These values leave out spin–orbit coupling, which narrows the ground state's gap by 0.06 eV. DD-RSH-CAM's share of exact exchange falls from 100% at short range to 18% at long range, which is the inverse of the crystal's electronic permittivity, and is half way between at 0.4 Å.", "As the Fermi level rises through the gap, the defect's charge goes from +3 to +2, then +1, then 0. (+3/+2) lies 0.20 eV above the valence-band top and 2.55 eV below the conduction-band bottom. (+2/+1) lies 1.16 eV above the valence-band top and 1.59 eV below the conduction-band bottom. (+1/0) isn't settled: at a charge of 0, its electron might trap itself in so polar a crystal, and no distortion that would trap it was calculated. It isn't known whether the defect can turn negative.", "Counting from the valence-band top, the study from r²SCAN+rVV10's energies, in HSE06's gap of 2.3 eV, has (+2/+1) at 0.95 eV; (+1/0) not settled. That puts (+2/+1) 1.32 eV below HSE06's conduction-band bottom.", "At a charge of +3, its 6 nearest Ca (at first 2.85 Å away) move about 0.3 Å outwards. At a charge of +2, with one unpaired electron, its 6 nearest Ca (at first 2.85 Å away) move about 0.2 Å outwards. At a charge of +1, its 6 nearest Ca (at first 2.85 Å away) move about 0.05 Å outwards.", "That near the valence-band top, and at so high a charge, (+3/+2) may not lie in the gap at all, given the error of the correction for the cell's size.", "The study in r²SCAN has these doubts, which the hybrid hasn't tested. With the Fermi level at the valence-band top, I on P's site and a distant vacancy of I together cost 0.9 eV less, so there this vacancy may turn into such a pair."]}, "run_times": {"this_property": ["Our DFT code, r²SCAN DFPT permittivity and Born charges with their ground state (16 atoms, 50 k-points, further k-points of its own for the field's response): 37 s on 16 vCPUs (Intel Xeon).", "Our DFT code, RPA@r²SCAN dielectric matrix at one q-point with its ground state (16 atoms, 1 k-point, 1,970 empty bands, 150 eV screening cutoff): 48 s on 16 vCPUs (Intel Xeon).", "Our DFT code, DD-RSH-CAM single point (16 atoms, 25 k-points): 58 s on 16 vCPUs (Intel Xeon).", "Our DFT code, r²SCAN single point, 2 runs (16 atoms): 11 s (25 k-points) and 24 s (108 k-points) on 4 vCPUs (Intel Xeon).", "Our DFT code, r²SCAN single point with band energies (16 atoms, 25 k-points, bands at 35 k-points): 10 s on 16 vCPUs (Intel Xeon).", "Our DFT code, r²SCAN single point with band energies, 2 runs (16 atoms): 10 s (25 k-points, bands at 3 k-points) and 22 s (50 k-points, bands at 4 k-points) on 4 vCPUs (Intel Xeon).", "Our DFT code, HSE06 single point (16 atoms, 25 k-points): 54 s on 16 vCPUs (Intel Xeon).", "Our DFT code, r²SCAN DFPT Γ-point phonons, permittivity and Born charges with their ground state (16 atoms, 50 k-points, further k-points of its own for the field's response): 1.8 min on 16 vCPUs (Intel Xeon).", "pydefect, finite-size charge corrections, 12 runs: 2 to 3 s each on 4 vCPUs (AMD EPYC), summing to 32 s.", "Its runs, timed or not, include those on the perfect crystal, and the semilocal search for the defect's structures."]}}